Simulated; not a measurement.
{"step": "AlHCl2* → AlCl2* + H*", "face": "NiAl(100)", "about": "Part of a network of reactions for the thermal atomic layer deposition of NiAl on itself. The slab was cut from the crystal at rev-vdW-DF2's lattice (a = 2.881 Å), and is 8.6 Å thick, with its lowest 57% of atoms held and Al outermost. In rev-vdW-DF2 its surface energy is 26% above that of the lowest face that was tried, (110), at chemical potentials midway between those of the film's equilibria with its two neighbouring solids. In rev-vdW-DF2's tests of this slab with Cl, CO and an adatom, a finer k-mesh than the energies' moved an energy of adsorption by up to 0.02 eV (1.4%), a wider cell (where the site was the same) by 0.007 eV (0.4%), and more held layers by 0.03 eV (1.9%), where the percentages are of those energies' mean size.", "method": "Plane-wave PAW DFT in our DFT code. rev-vdW-DF2 made the structures and vibrations, from starts that learned potentials proposed, and r²SCAN+rVV10, optB88-vdW and RPBE are single points on those structures. optB88-vdW is close kin to rev-vdW-DF2, so their agreement shows little, and RPBE has no dispersion, so it binds large fragments too weakly. A star marks what is adsorbed. Each fragment is alone in its cell on a clean face, where a film that grows is crowded and rough. Energies are electronic, with no zero-point energy unless they say so. The slab is Al48Ni36, with its lowest 48 atoms held, in a cell of 1.00 nm² by 25 Å, with a dipole correction. Its k-mesh is 2×2 shifted for structures and 3×3 shifted for energies, which are extrapolated from a Gaussian smearing of 0.2 eV. Each energy had a search for lower electronic states. rev-vdW-DF2's also tested for a magnet, and the other methods have spin only where it found one. Wavenumbers are with the slab held still, so by the reduced mass the stretch of a bond to one of its atoms is too low, by up to about half where that atom is much the lighter. Reactants and products are each at their lowest found, and apart, from runs that aren't among those timed here. Free molecules and solids were relaxed in rev-vdW-DF2 too, in cells and meshes of their own, and each method has one cutoff for them and the slab. Atoms count as bonded within 1.22 times the sum of their covalent radii plus 0.1 Å, and hollows of different stacking aren't told apart.", "search": "The learned potential PET-MAD began 18 scans and 40 guesses with the bonds half made, and refined the lowest, which it also tried at 24 other places. Another learned potential climbed from 32 copies of the lowest tops. DFT tried 3 of the lowest paths, and a lower one may exist. Moves between sites and conformers are taken to be faster than the step. One calculator jumped between all these structures, which is the likely cause of any warning on its trajectory's energy.", "known_errors": ["Against 15 barriers of small molecules on Ru, Rh, Ir and NiAl, derived from measurements (three are those of functionals that match molecular beams, one of them RPBE), the mean absolute error was 0.41 eV (46% of the mean size) in rev-vdW-DF2, 0.50 (55%) in r²SCAN+rVV10, 0.35 (39%) in optB88-vdW and 0.16 (18%) in RPBE. On average rev-vdW-DF2 put the 7 from the gas 0.56 eV (77%) too low, the 5 splittings on the surface 0.29 eV (31%) too low and the 3 recombinations 0.28 eV (22%) too high. In rev-vdW-DF2, 29 differences between them of over 0.2 eV (0.87 on average) were 58% off, and 86% had the right sign. So rev-vdW-DF2 missed our pass mark (0.2 eV and 25%, with differences under 50% off and 85% right in sign). RPBE met it. Trends between faces are barely tested. No measured case had a halogen, a precursor or a large ligand, or was on Mo or a silicide.", "In all 26 whole reactions that were checked against tabulated enthalpies (of metal halides, carbonyls and RuO₄), all four methods put the way from the gaseous precursor to the film too far uphill, by a mean 1.6 to 1.9 eV a molecule (47% to 57% of the mean size). Their spread doesn't show this error, and how it's shared among the steps is unknown.", "A random 162 steps were searched again on PET-MAD alone, about three times as hard and from another seed. In rev-vdW-DF2 its top was over 0.1 eV lower (about 14% of a typical barrier) in 24, and that much higher in 11. Only 10 of the lower ones were converged saddles that lead to the products, and those were at most 0.5 eV lower.", "As a test of the program alone, VASP made r²SCAN+rVV10 single points on the same structures for 1099 steps of smaller fragments without spin. Its barriers differed from our DFT code's by a mean 0.004 eV (0.6% of their mean size), and by at most 0.03."], "outcome": "The top is a saddle that was converged on DFT's forces, with a negative curvature along its mode. DFT relaxations from its two sides gave the structures before and after it. Those could stop at 0.05 eV/Å, so either may be a shelf and no true minimum.", "top_above_the_reactants_eV": {"rev-vdW-DF2": 0.4, "r²SCAN+rVV10": 0.45, "optB88-vdW": 0.4, "RPBE": 0.25, "range": "0.20 eV, 53% of their mean size (0.05 eV without RPBE)"}, "top_above_the_free_molecule_eV": {"rev-vdW-DF2": -2.19, "r²SCAN+rVV10": -2.32, "optB88-vdW": -2.24, "RPBE": -1.54, "range": "0.78 eV, 38% of their mean size (0.13 eV without RPBE)", "signs": "agree"}, "reaction_energy_eV": {"rev-vdW-DF2": 0.02, "r²SCAN+rVV10": 0.03, "optB88-vdW": 0.03, "RPBE": -0.17, "range": "0.20 eV, of values near zero (0.01 eV without RPBE)", "signs": "too near zero to tell"}, "rates": {"about": "By transition-state theory, at kT/h over the highest in free energy of the top and the two sides, with no tunnelling, diffusion or count of equivalent paths. Where two fragments meet, a constant is per site, and is to be multiplied by both coverages. The adsorbate's atoms vibrate harmonically on a rigid slab, with imaginary modes and those under 50 cm⁻¹ raised to that, which understates the entropy of what is loosely bound.", "°C": [200, 300, 400], "forward": {"rev-vdW-DF2_zero_point_change_to_the_top_eV": -0.02, "rev-vdW-DF2_prefactor_over_the_top_at_300_°C_per_s": "9.1e+12", "log10_rate_constant_per_s": {"rev-vdW-DF2": [9.0, 9.7, 10.2], "r²SCAN+rVV10": [8.4, 9.2, 9.8], "optB88-vdW": [8.9, 9.6, 10.1], "RPBE": [10.6, 11.0, 11.3], "range": [2.2, 1.8, 1.5], "range_without_RPBE": [0.6, 0.5, 0.4]}}, "backward": {"rev-vdW-DF2_zero_point_change_to_the_top_eV": -0.01, "rev-vdW-DF2_prefactor_over_the_top_at_300_°C_per_s": "3.0e+12", "log10_rate_constant_per_s": {"rev-vdW-DF2": [8.5, 9.2, 9.7], "r²SCAN+rVV10": [8.1, 8.8, 9.4], "optB88-vdW": [8.6, 9.3, 9.8], "RPBE": [8.2, 8.9, 9.5], "range": [0.5, 0.5, 0.4], "range_without_RPBE": [0.5, 0.5, 0.4]}}, "from_the_gas": {"about": "Of an ideal gas that is trapped at every collision, and then either leaves or takes this step, on 15 sites a nm².", "collisions_per_site_and_s_at_10_Pa": [8100.0, 7400.0, 6800.0], "log10_chance_per_collision": {"rev-vdW-DF2": [0.0, 0.0, 0.0], "r²SCAN+rVV10": [0.0, 0.0, 0.0], "optB88-vdW": [0.0, 0.0, 0.0], "RPBE": [0.0, 0.0, 0.0], "range": [0.0, 0.0, 0.0], "range_without_RPBE": [0.0, 0.0, 0.0]}}}, "in_rev-vdW-DF2": {"apart": {"AlHCl2*": "Al to 1 Al; Cl to 1 Al (×2)", "AlCl2*": "Al to 2 Al; Cl to 1 Al", "H*": "H to 1 Al"}, "along_the_path": {"before": {"eV_against_the_top_on_the_structures_mesh": -0.33, "parting_Al1–H4_Å": 1.81, "bonded": "Al to 2 Al; Cl to 1 Al; H to 1 Al"}, "top": {"eV_against_the_top_on_the_structures_mesh": 0.0, "parting_Al1–H4_Å": 3.02, "bonded": "Al to 1 Al; Cl to 1 Al; H to 1 Al"}, "after": {"eV_against_the_top_on_the_structures_mesh": -0.25, "parting_Al1–H4_Å": 4.29, "bonded": "Al to 2 Al; Cl to 1 Al; H to 1 Al"}}, "at_the_top": {"bonds_to_the_slab_Å": {"Al1–Al(s)": [2.5], "Cl2–Al(s)": [2.38], "H4–Al(s)": [1.62]}, "own_bonds_Å": {"Al1–Cl2": 2.33, "Al1–Cl3": 2.11}, "bader_charge_e": -1.48, "bader_charges_e": {"Al1": 0.93, "Cl2": -0.89, "Cl3": -0.8, "H4": -0.72}, "work_function_eV": {"clean": 4.22, "with_it": 4.77}, "largest_move_of_a_slab_atom_Å": 0.16, "wavenumbers_cm-1": "45i 50 56 86 100 172 191 313 417 448 537 1681", "structure_Å": "Al1 0.00 0.00 2.40; Cl2 -1.83 1.45 2.39; Cl3 0.39 -0.45 4.42; H4 1.98 2.20 1.77; Al(s) 0.54 -0.20 -0.03; Al(s) -1.87 1.48 0.02; Al(s) 2.07 2.25 0.15"}}, "notes": ["No barrier was sought between the gas and its adsorbed state."], "run_times": ["a search for a fragment's poses with the learned potential PET-MAD (88 atoms): 315 s on 16 vCPUs (Intel Xeon).", "a search for a step's saddles with the learned potential PET-MAD (88 atoms): 841 s on 16 vCPUs (AMD EPYC).", "rev-vdW-DF2 search for a saddle and its ends in our DFT code, with the learned potential PET-MAD choosing the steps, 2 runs (88 atoms): 291 to 382 s each on 16 vCPUs (AMD EPYC).", "rev-vdW-DF2 relaxation of a slab in our DFT code (84 atoms): 53 s on 16 vCPUs (Intel Xeon).", "rev-vdW-DF2 single point on a slab in our DFT code, with a search for lower electronic states, 3 runs (84 to 88 atoms): 25 to 516 s each on 16 vCPUs (AMD EPYC, Intel Xeon).", "r²SCAN+rVV10 single point on a slab in our DFT code, with a search for lower electronic states, 2 runs (84 to 88 atoms): 127 to 214 s each on 16 vCPUs (AMD EPYC, Intel Xeon).", "optB88-vdW single point on a slab in our DFT code, with a search for lower electronic states, 2 runs (84 to 88 atoms): 37 to 84 s each on 16 vCPUs (AMD EPYC, Intel Xeon).", "RPBE single point on a slab in our DFT code, with a search for lower electronic states, 2 runs (84 to 88 atoms): 58 to 65 s each on 16 vCPUs (Intel Xeon).", "searches for saddles and their ends with a learned potential, and not DFT (88 atoms): 16 s on one shared H100.", "rev-vdW-DF2 force constants of an adsorbate by finite differences in our DFT code (88 atoms): 227 s on 16 vCPUs (AMD EPYC)."]}